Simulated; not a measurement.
{"formula": "NaTlW2O8", "space_group": "P2/c", "property": "refractive index and optical absorption", "method": {"name": "r²SCAN by independent particles, moved to HSE06's gap, without excitons, local fields, phonons or spin–orbit coupling", "program": "dft", "known_error": "In our tests on 54 crystals with direct gaps over 1.2 eV, it missed the refractive index measured below the gap by 3% on average, while Abbe numbers were about a quarter too high, and absorption near the edge was often only half the measured."}, "notes": ["If p, d or f levels of Tl and W form a band edge, spin–orbit coupling mixes them, which can brighten a weak or forbidden transition, though not one that parity forbids, and can shrink the spread between polarisations.", "The onsets share the error of HSE06's gap. In our tests on 25 oxides of early transition metals to which it gave 2 to 4 eV, HSE06 missed the measured gap, mostly an edge of absorption, by 0.4 eV on average, and was usually too wide.", "Coordinates of k are in the reciprocal axes of the conventional cell.", "The remaining notes are on the crystal's structure and ground state.", "The gap in r²SCAN is typically 20 to 30% too narrow, by our tests."], "structure": {"cell": {"a": 10.223, "b": 5.893, "c": 5.072, "beta": 91.35}, "sites": [["Na", "2e", 0, 0.1794, 0.25], ["Tl", "2f", 0.5, 0.2055, 0.25], ["W", "4g", 0.2494, 0.3212, 0.7603], ["O", "4g", 0.1367, 0.134, 0.6229], ["O", "4g", 0.1631, 0.4047, 0.0652], ["O", "4g", 0.3617, 0.4048, 0.4661], ["O", "4g", 0.3754, 0.124, 0.8917]], "relaxed_in": "r²SCAN", "starting_structure": "a guess, made by putting other elements into another crystal's structure, and relaxing or resizing it with learned potentials"}, "values": {"refractive_index_at_long_wavelengths": 2.16, "electronic_permittivity": 4.65, "refractive_index_at_589_nm": 2.23, "refractive_index_at_589_nm_by_polarisation": {"along b": 2.18, "at 3° from c": 2.23, "nearly perpendicular to the bc plane": 2.29}, "birefringence_at_long_wavelengths": 0.101, "birefringence_at_589_nm": 0.115, "abbe_number": 21, "onset_of_direct_absorption_at_1_per_μm_eV": 4.04, "onset_above_band_gap_eV": 0.13, "onset_of_direct_absorption_at_10_per_μm_eV": 4.16, "direct_absorption_at_589_nm_per_μm": 0, "efficiency_of_an_ideal_solar_cell_0.5_μm_thick_by_direct_absorption_percent": 0.0}, "ground_state": {"method": "r²SCAN", "program": "dft", "energy_above_hull_meV_per_atom": 0, "magnetic_order": "none"}, "notes_on_the_results": {"notes": ["Every transition is moved up by 1.00 eV, which makes the least direct gap 3.94 eV, as in HSE06. The band gap in HSE06 is 3.91 eV, and without phonons nothing is absorbed between the two.", "The transition across r²SCAN's least direct gap, at a point near k = (0.38, 0, −0.32), is weak: its Kane energy 2|p|²/m is 0.03 eV, as a mean over polarisations. The first transition at that point whose mean Kane energy is 1 eV or more lies 2.10 eV higher.", "Some polarisation reaches 1 per μm at 3.97 eV, and at 4.09 eV all of them do, a spread of 0.12 eV. The first polarisation lies at 11° from c and the last along b, 90° apart.", "Up to 11 eV, the mean ε₂, smoothed by 0.1 eV, has a peak of 7.1 at 6.6 eV."]}, "run_times": {"this_property": ["HSE06 single point with band energies (24 atoms, 36 k-points, bands at 9 k-points): 68 s on 16 vCPUs (Intel Xeon).", "r²SCAN single point with independent-particle optics (24 atoms, 60 k-points, 30-point k-mesh for the optics, 186 bands, k·p interpolation between the k-points): 1.9 min on 4 vCPUs (Intel Xeon).", "r²SCAN single point with independent-particle optics (24 atoms, 60 k-points, 1 k-point for the optics, 57 empty bands): 41 s on 4 vCPUs (Intel Xeon).", "Together these used 28 vCPU-minutes."]}}